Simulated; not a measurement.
{"series": "Loss of Cl from ZrCl3Z as a radical, in the gas", "what_changes": "the ligand Z, which stays", "about": "These values are gathered from the members' own records, and the series may have further members that aren't given here. A pair of members is compared in the methods that have both. The methods disagree on it if two put it in opposite orders, each by more than any stated margin, and it's otherwise too close to tell if one is within that margin. Signs are counted likewise. A percentage is null where the mean size is within the margin. Agreement between methods doesn't show that they're right.", "quantities": [{"quantity": "the reaction's enthalpy at 298 K, in kJ/mol", "methods_and_checks": ["Single points, in Gaussian bases, on PBE0-D3(BJ) structures, with shared vibrational and spin–orbit terms. CCSD(T) is in a triple-zeta basis, with MP2's correction to quadruple zeta. A member may never have been made. The check that follows covers only the members that are marked as within it. On 30 measured transition metals' bond enthalpies (nearly all to F, Cl or methyl, and none of them to Zr or Hf), ωB97M-V is off by a mean of 18 kJ/mol (4.8%), and passes the marks that were set beforehand."], "members": [{"member": "ZrCpCl3 (Z = Cp)", "ωB97M-V": 457.5, "PBE0-D3(BJ)": 455.6, "r²SCAN-D4": 462.3, "ωB97M(2)": 459.0, "CCSD(T)": 453.9}, {"member": "ZrHCl3 (Z = H)", "ωB97M-V": 494.4, "PBE0-D3(BJ)": 493.1, "r²SCAN-D4": 501.0, "ωB97M(2)": 494.0, "CCSD(T)": 492.1}, {"member": "ZrMeCl3 (Z = Me)", "ωB97M-V": 496.8, "PBE0-D3(BJ)": 494.4, "r²SCAN-D4": 501.6, "ωB97M(2)": 495.9, "CCSD(T)": 493.6}, {"member": "ZrEtCl3 (Z = Et)", "ωB97M-V": 492.1, "PBE0-D3(BJ)": 486.8, "r²SCAN-D4": 492.6, "ωB97M(2)": 493.0, "CCSD(T)": 489.1}, {"member": "Zr(SiH3)Cl3 (Z = SiH3, silyl)", "ωB97M-V": 496.9, "PBE0-D3(BJ)": 496.2, "r²SCAN-D4": 504.0, "ωB97M(2)": 499.2, "CCSD(T)": 495.3}, {"member": "ZrFCl3 (Z = F)", "ωB97M-V": 479.0, "PBE0-D3(BJ)": 477.7, "r²SCAN-D4": 485.8, "ωB97M(2)": 477.7, "CCSD(T)": 474.7}, {"member": "ZrCl4 (Z = Cl)", "ωB97M-V": 473.1, "PBE0-D3(BJ)": 473.3, "r²SCAN-D4": 481.3, "ωB97M(2)": 473.0, "CCSD(T)": 469.7}, {"member": "ZrCl3Br (Z = Br)", "ωB97M-V": 471.9, "PBE0-D3(BJ)": 472.8, "r²SCAN-D4": 480.7, "ωB97M(2)": 472.4, "CCSD(T)": 469.1}, {"member": "ZrCl3I (Z = I)", "ωB97M-V": 470.8, "PBE0-D3(BJ)": 472.5, "r²SCAN-D4": 480.2, "ωB97M(2)": 472.4, "CCSD(T)": 469.0}, {"member": "ZrCl3(NH2) (Z = NH2, amido)", "ωB97M-V": 480.9, "PBE0-D3(BJ)": 478.2, "r²SCAN-D4": 484.3, "ωB97M(2)": 479.1, "CCSD(T)": 475.4}, {"member": "ZrCl3(NMe2) (Z = NMe2, dimethylamido)", "ωB97M-V": 487.5, "PBE0-D3(BJ)": 483.2, "r²SCAN-D4": 488.8, "ωB97M(2)": 486.2, "CCSD(T)": 481.4}, {"member": "ZrCl3(NEtMe) (Z = NEtMe, ethylmethylamido)", "ωB97M-V": 488.8, "PBE0-D3(BJ)": 484.8, "r²SCAN-D4": 489.9, "ωB97M(2)": 488.1, "CCSD(T)": 483.2}, {"member": "ZrCl3(NEt2) (Z = NEt2, diethylamido)", "ωB97M-V": 489.3, "PBE0-D3(BJ)": 485.4, "r²SCAN-D4": 490.6, "ωB97M(2)": 488.8, "CCSD(T)": 484.2}, {"member": "ZrCl3(OMe) (Z = OMe, methoxo)", "ωB97M-V": 484.7, "PBE0-D3(BJ)": 482.5, "r²SCAN-D4": 488.9, "ωB97M(2)": 483.2, "CCSD(T)": 479.5}, {"member": "ZrCl3(OEt) (Z = OEt, ethoxo)", "ωB97M-V": 485.5, "PBE0-D3(BJ)": 483.2, "r²SCAN-D4": 489.5, "ωB97M(2)": 484.1, "CCSD(T)": 480.4}, {"member": "ZrCl3(OiPr) (Z = OiPr, isopropoxo)", "ωB97M-V": 486.3, "PBE0-D3(BJ)": 484.1, "r²SCAN-D4": 490.1, "ωB97M(2)": 484.8, "CCSD(T)": 481.2}, {"member": "ZrCl3(OtBu) (Z = OtBu, tert-butoxo)", "ωB97M-V": 487.2, "PBE0-D3(BJ)": 485.0, "r²SCAN-D4": 490.8, "ωB97M(2)": 485.7, "CCSD(T)": 482.0}, {"member": "ZrCl3(OSiH3) (Z = OSiH3, siloxo)", "ωB97M-V": 483.6, "PBE0-D3(BJ)": 482.1, "r²SCAN-D4": 488.5, "ωB97M(2)": 482.2, "CCSD(T)": 478.8}, {"member": "ZrCl3(acac) (Z = acac, acetylacetonato)", "ωB97M-V": 418.6, "PBE0-D3(BJ)": 395.9, "r²SCAN-D4": 397.6, "ωB97M(2)": 414.5, "CCSD(T)": 401.9}, {"member": "ZrCl3(Me-amd) (Z = Me-amd, N,N'-dimethylacetamidinato)", "ωB97M-V": 460.5, "PBE0-D3(BJ)": 455.8, "r²SCAN-D4": 464.5, "ωB97M(2)": 461.2, "CCSD(T)": 456.4}], "agreement": {"margin": 4.0, "all methods": {"on_each_member's_sign": {"agree": 20, "disagree": 0}, "on_each_pair's_order": {"agree": 137, "disagree": 0, "too_close_to_tell": 53}}, "PBE0-D3(BJ) against ωB97M-V": {"on_each_member's_sign": {"agree": 20, "disagree": 0}, "on_each_pair's_order": {"agree": 145, "disagree": 0, "too_close_to_tell": 45}, "mean_difference": -3.14, "mean_absolute_difference_as_percent_of_the_mean_size": 0.7, "mean_absolute_difference_in_changes_between_members_as_percent_of_their_mean_size": 22.3}, "r²SCAN-D4 against ωB97M-V": {"on_each_member's_sign": {"agree": 20, "disagree": 0}, "on_each_pair's_order": {"agree": 138, "disagree": 0, "too_close_to_tell": 52}, "mean_difference": 3.38, "mean_absolute_difference_as_percent_of_the_mean_size": 1.1, "mean_absolute_difference_in_changes_between_members_as_percent_of_their_mean_size": 29.8}, "ωB97M(2) against ωB97M-V": {"on_each_member's_sign": {"agree": 20, "disagree": 0}, "on_each_pair's_order": {"agree": 152, "disagree": 0, "too_close_to_tell": 38}, "mean_difference": -0.545, "mean_absolute_difference_as_percent_of_the_mean_size": 0.3, "mean_absolute_difference_in_changes_between_members_as_percent_of_their_mean_size": 9.3}, "CCSD(T) against ωB97M-V": {"on_each_member's_sign": {"agree": 20, "disagree": 0}, "on_each_pair's_order": {"agree": 152, "disagree": 0, "too_close_to_tell": 38}, "mean_difference": -4.73, "mean_absolute_difference_as_percent_of_the_mean_size": 1.0, "mean_absolute_difference_in_changes_between_members_as_percent_of_their_mean_size": 15.1}}}, {"quantity": "the length of the bond that breaks, in Å", "methods_and_checks": ["Relaxed in PBE0-D3(BJ), in the DFT code. On 33 measured gas-phase bond lengths, PBE0-D3(BJ) is off by a mean of 0.009 Å (0.5%), and passes the marks that were set beforehand."], "members": [{"member": "ZrCpCl3 (Z = Cp)", "PBE0-D3(BJ)": 2.355}, {"member": "ZrHCl3 (Z = H)", "PBE0-D3(BJ)": 2.316}, {"member": "ZrMeCl3 (Z = Me)", "PBE0-D3(BJ)": 2.329}, {"member": "ZrEtCl3 (Z = Et)", "PBE0-D3(BJ)": 2.334}, {"member": "Zr(SiH3)Cl3 (Z = SiH3, silyl)", "PBE0-D3(BJ)": 2.315}, {"member": "ZrFCl3 (Z = F)", "PBE0-D3(BJ)": 2.324}, {"member": "ZrCl4 (Z = Cl)", "PBE0-D3(BJ)": 2.316}, {"member": "ZrCl3Br (Z = Br)", "PBE0-D3(BJ)": 2.315}, {"member": "ZrCl3I (Z = I)", "PBE0-D3(BJ)": 2.313}, {"member": "ZrCl3(NH2) (Z = NH2, amido)", "PBE0-D3(BJ)": 2.344}, {"member": "ZrCl3(NMe2) (Z = NMe2, dimethylamido)", "PBE0-D3(BJ)": 2.353}, {"member": "ZrCl3(NEtMe) (Z = NEtMe, ethylmethylamido)", "PBE0-D3(BJ)": 2.357}, {"member": "ZrCl3(NEt2) (Z = NEt2, diethylamido)", "PBE0-D3(BJ)": 2.358}, {"member": "ZrCl3(OMe) (Z = OMe, methoxo)", "PBE0-D3(BJ)": 2.343}, {"member": "ZrCl3(OEt) (Z = OEt, ethoxo)", "PBE0-D3(BJ)": 2.344}, {"member": "ZrCl3(OiPr) (Z = OiPr, isopropoxo)", "PBE0-D3(BJ)": 2.345}, {"member": "ZrCl3(OtBu) (Z = OtBu, tert-butoxo)", "PBE0-D3(BJ)": 2.347}, {"member": "ZrCl3(OSiH3) (Z = OSiH3, siloxo)", "PBE0-D3(BJ)": 2.335}, {"member": "ZrCl3(acac) (Z = acac, acetylacetonato)", "PBE0-D3(BJ)": 2.369}, {"member": "ZrCl3(Me-amd) (Z = Me-amd, N,N'-dimethylacetamidinato)", "PBE0-D3(BJ)": 2.375}]}]}